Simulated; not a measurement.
{"material": "rutile TiO₂ with 4 F for O and 1 Ti vacancy in 8 formula units, in the lowest arrangement found, stress-free", "wanted": "its energy against competing phases", "series": ["rutile TiO₂ with n times 4 F for O and 1 Ti vacancy, in the lowest arrangement found, stress-free: the share changes"], "method": "Plane-wave PAW DFT in VASP 6.6.1 (a patched build, r10), at 0 K and without spin, in a neutral periodic cell, Ti₇O₁₂F₄. It has a cutoff of 600 eV, mostly the GW potentials, a correction for Pulay stress, and 16 k-points, moved a quarter of a step off Γ. The learned potential PET-MAD relaxed all 298 distinct arrangements of the added and missing atoms. It then searched for distortions from 222 shaken starts, and PBEsol relaxed its lowest 6 minima and went on from the lowest. The arrangements had two searches, of which the second and longer favoured symmetric ones, and replaced the first only if PBEsol put it 3 meV per formula unit lower. Each functional relaxed the atoms and the lattice itself, and went on downhill wherever a vibration at Γ was unstable, alone or with a strain, whose stiffness was taken from the learned potential. So only distortions with this cell's period were tried. Each other phase has its own search and relaxations, in a cell and on a k-mesh of its own. The α-PbO₂-type cell had no test of its vibrations in DFT. HSE06's energies are for the r²SCAN+rVV10 structures, as PBEsol's on a fine k-mesh plus the hybrid's change from it on a coarse one.", "definitions": "A formula unit is that of the undoped host, TiO₂, with its share of any added or missing atoms. Energies have no zero-point or thermal part, and no surfaces. A cell's framework is the bonds of the cations on Ti's sites, up to 1.3 times each one's mean length. The cell counts as its phase while it keeps most of the ideal framework's bonds, gains few others, and keeps roughly its shape, so it may be tilted, distorted, or rebuilt around a dopant. Coordinations are Hoppe's effective ones.", "known_errors": ["Against measurements, where the first method is judged by marks that were set beforehand.", "The enthalpy from undoped rutile to anatase, brookite and α-PbO₂-type TiO₂, in r²SCAN+rVV10, PBEsol, the LDA and HSE06: 3 changes are off by 169%, 287%, 240% and 305% of their mean size (mark 50%); the sign is right in 0, 0, 0 and 0 of 3 (mark 100%). That misses.", "Every method here puts undoped anatase, brookite and α-PbO₂-type TiO₂ below rutile, though all three are measured to lie above it.", "In four cases, finer k-meshes moved these energies by up to 1.5 meV per formula unit (6% of that difference), and HSE06's by up to 4 meV (1% of that one).", "A doped cell is one arrangement, and not an average over them. So the arrangement, and the cell's shape, can decide the sign of a change, and of a trend with the share.", "The learned potential slightly favours polar forms. Of the first 135 cells that were searched again from another seed, two ended lower, by 1 and 4 meV per formula unit. "], "the anatase phase's energy over the rutile one's, in meV per formula unit": {"r²SCAN+rVV10": 45.9, "PBEsol": -8.5, "LDA": 19.8, "HSE06": -21.6, "methods_agree_on_the_sign": "no"}, "the α-PbO₂-type phase's energy over the rutile one's, in meV per formula unit": {"r²SCAN+rVV10": 6.5, "PBEsol": 8.5, "LDA": 3.6, "HSE06": 22.5, "methods_agree_on_the_sign": "yes"}, "changes": {"from": "rutile TiO₂, stress-free", "the anatase phase's energy over the rutile one's, in meV per formula unit": {"r²SCAN+rVV10": 50.2, "PBEsol": 54.3, "LDA": 54.4, "HSE06": 69.7, "methods_agree_on_the_sign": "yes"}, "the α-PbO₂-type phase's energy over the rutile one's, in meV per formula unit": {"r²SCAN+rVV10": 33.1, "PBEsol": 30.9, "LDA": 32.1, "HSE06": 28.7, "methods_agree_on_the_sign": "yes"}}, "each_phase_in_r²SCAN+rVV10": {"rutile": {"space_group": "C2/m", "a_b_c_A": [4.607, 4.607, 2.956], "volume_per_formula_unit_A3": 31.37, "mean_bond_A_and_coordination": {"Ti": [1.929, 5.6]}, "framework's_bonds": {"ideal": 42, "lost": 0, "new": 0}, "largest_shift_from_an_ideal_site_A": 0.21, "HSE06_gap_eV": 3.82}, "anatase": {"space_group": "P2", "a_b_c_A": [3.809, 3.809, 9.335], "volume_per_formula_unit_A3": 33.86, "mean_bond_A_and_coordination": {"Ti": [1.927, 5.7]}, "framework's_bonds": {"ideal": 42, "lost": 0, "new": 0}, "largest_shift_from_an_ideal_site_A": 0.27, "HSE06_gap_eV": 3.71}, "α-PbO₂-type": {"space_group": "P1", "a_b_c_A": [4.552, 5.518, 4.93], "volume_per_formula_unit_A3": 30.96, "mean_bond_A_and_coordination": {"Ti": [1.918, 5.3]}, "framework's_bonds": {"ideal": 42, "lost": 0, "new": 0}, "largest_shift_from_an_ideal_site_A": 0.24, "HSE06_gap_eV": 4.39}}, "run_times": ["a search with the learned potential PET-MAD, 3 runs (23 atoms): 130 to 200 s each on 16 vCPUs (AMD EPYC, Intel Xeon).", "a search with the learned potential PET-MAD, 3 runs (23 atoms): 268 to 326 s each on 32 vCPUs (AMD EPYC).", "PBEsol relaxation in VASP, 21 runs (23 atoms): 64 to 430 s each on 16 vCPUs (AMD EPYC, Intel Xeon).", "PBEsol forces on displaced atoms in VASP, 7 runs (23 atoms): 564 to 1,401 s each on 16 vCPUs (AMD EPYC, Intel Xeon).", "r²SCAN+rVV10 relaxation in VASP, 3 runs (23 atoms): 337 to 818 s each on 16 vCPUs (AMD EPYC, Intel Xeon).", "PBEsol permittivity and Born charges by perturbation theory in VASP, 3 runs (23 atoms): 542 to 1,561 s each on 16 vCPUs (AMD EPYC, Intel Xeon).", "r²SCAN+rVV10 forces on displaced atoms in VASP, 7 runs (23 atoms): 663 to 899 s each on 16 vCPUs (AMD EPYC, Intel Xeon).", "r²SCAN+rVV10 relaxation under constant forces in VASP, 2 runs (23 atoms): 658 to 1,226 s each on 16 vCPUs (AMD EPYC).", "r²SCAN+rVV10 levels on a fine mesh in VASP (23 atoms): 435 s on 16 vCPUs (AMD EPYC).", "PBEsol relaxation under constant forces in VASP (23 atoms): 289 s on 16 vCPUs (Intel Xeon).", "PBEsol levels on a fine mesh in VASP, 4 runs (23 atoms): 230 to 431 s each on 16 vCPUs (AMD EPYC).", "LDA relaxation in VASP, 3 runs (23 atoms): 91 to 1,132 s each on 16 vCPUs (AMD EPYC).", "LDA forces on displaced atoms in VASP, 4 runs (23 atoms): 121 to 1,041 s each on 16 vCPUs (AMD EPYC).", "LDA permittivity and Born charges by perturbation theory in VASP (23 atoms): 917 s on 16 vCPUs (AMD EPYC).", "LDA relaxation under constant forces in VASP (23 atoms): 279 s on 16 vCPUs (AMD EPYC).", "LDA levels on a fine mesh in VASP (23 atoms): 286 s on 16 vCPUs (AMD EPYC).", "HSE06 single point in VASP, 3 runs (23 atoms): 410 to 613 s each on 32 vCPUs (AMD EPYC, Intel Xeon).", "dielectric-dependent hybrid single point in VASP (23 atoms): 581 s on 32 vCPUs (AMD EPYC)."]}